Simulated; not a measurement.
{"formula": "Ag2SnTeS2", "space_group": "Imm2", "property": "surface energy and band edges", "of": {"face": "(1 2 1)", "terminations": ["S, with Sn at 0.39 Å beneath it as cut", "AgS, with Ag at 0.78 Å beneath it as cut"]}, "method": {"name": "r²SCAN+rVV10 on a slab", "program": "dft"}, "notes": ["The cut breaks 5.7 Ag–S (2.52 to 2.53 Å), 1.9 Ag–Te (2.85 Å) and 1.9 Sn–Te (2.81 Å) bonds per nm², for the two new faces together.", "The slab's two sides differ, so its energy and stress are their means, and any pair of numbers is in the order of the terminations.", "The slab is bare and stoichiometric. A learned potential (PET-OMat) chose its cut.", "The values leave out spin–orbit coupling.", "The remaining notes are on the crystal's structure and ground state.", "r²SCAN+rVV10 puts Cu's and Ag's filled d levels too high, so such a compound's gap is typically 0.6 to 1.1 eV too narrow, and can close."], "caution": "Some of these results are doubtful; see the notes after them.", "values": {"mean_surface_energy_J_per_m2": null, "ionisation_energy_eV": null, "electron_affinity_eV": null}, "structure": {"cell": {"a": 4.295, "b": 12.346, "c": 6.053}, "sites": [["Ag", "4d", 0, 0.3155, 0], ["Sn", "2a", 0, 0, 0.0825], ["Te", "2b", 0, 0.5, 0.284], ["S", "4d", 0, 0.1661, 0.286]], "relaxed_in": "r²SCAN+rVV10", "starting_structure": "a calculated one, made by putting other elements into a structure from the Materials Project or the Crystallography Open Database and relaxing it with the learned potential PET-OMat", "slab": {"atoms": 42, "thickness_A": 21.3, "surface_cell": {"a": 7.2, "b": 7.42, "gamma": 80.2}}}, "ground_state": {"method": "r²SCAN+rVV10", "program": "dft", "energy_above_hull_meV_per_atom": 67, "magnetic_order": "none"}, "notes_on_the_results": {"notes": ["As cut, the slab seems to have an electric field inside, from a polar cut or from charge that passes between its sides, and it wasn't relaxed. Another termination of this face needn't have one. Such a field tilts a slab's levels, and makes its energy depend on its thickness. So its figures are unreliable, and none is given as a value."], "on_the_method": {"known_error": "None applies, since it gives no value."}}, "run_times": {"this_property": ["The learned potential PET-OMat, first guess at the structure, which DFT may not use (6 atoms): 7 s on 4 vCPUs (Intel Xeon).", "The learned potential PET-OMat, screening and relaxations of candidate slabs, 5 runs (at most 128 atoms): from 23 s (1 face) to 2.5 min (14 faces) on 16 vCPUs, summing to 6.2 min.", "r²SCAN+rVV10 single point, 16 runs: from 18 s (12 atoms, 112 k-points) to 6.7 min (84 atoms, 32 k-points, cell with vacuum) on 16 vCPUs (AMD EPYC), summing to 29 min.", "r²SCAN+rVV10 single point, 8 runs: from 16 s (6 atoms, 160 k-points) to 47 s (18 atoms, 35 k-points, cell with vacuum) on 4 vCPUs (AMD EPYC), summing to 3.8 min.", "r²SCAN+rVV10 relaxation in a fixed cell, 3 runs (cell with vacuum): from 26 s (24 atoms, 24 k-points, 4 steps) to 89 s (48 atoms, 8 k-points, 7 steps) on 16 vCPUs (AMD EPYC), summing to 2.5 min.", "r²SCAN+rVV10 single point with band energies (24 atoms, 35 k-points, bands at 26 k-points, cell with vacuum): 50 s on 16 vCPUs (AMD EPYC).", "r²SCAN+rVV10 single point with band energies (6 atoms, 135 k-points, bands at 1 k-point): 9 s on 4 vCPUs (AMD EPYC).", "HSE06 single point with band energies (6 atoms, 135 k-points, bands at 4 k-points): 42 s on 16 vCPUs (Intel Xeon).", "HSE06 single point, 2 runs: 60 s (6 atoms, 135 k-points) and 2.9 min (18 atoms, 12 k-points, cell with vacuum) on 16 vCPUs.", "Together these used 12 vCPU-hours.", "These runs were for 7 cuts of its faces together."]}}